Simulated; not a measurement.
{"formula": "Cs3NaCa2F9", "space_group": "P-3m1", "property": "magnetocrystalline anisotropy and orbital moments", "method": {"name": "r²SCAN with spin–orbit coupling, by second variation with a local stand-in for r²SCAN's exchange–correlation kernel in the spins' response", "program": "dft", "known_error": "On 20 ferromagnetic metals in our tests, given their measured structures and orders, it had the measured easy direction for 15 and the anisotropy constant within a factor of two for 10, but another order can reverse its sign."}, "notes": ["These values belong to the calculated collinear order, which may well not be the real one, and another order would have others.", "The finest k-mesh has 1,152 points, with 155 empty bands and a smearing of 0.1 eV.", "An element's sites are numbered as they come in the structure.", "The remaining notes are on the crystal's structure and ground state.", "r²SCAN can give a metal moments that are too large, or that the real one lacks, and can choose the wrong order."], "caution": "The crystal's structure or ground state is in some doubt; see the notes after the results.", "values": {"anisotropy_constant_MJ_per_m3": null}, "structure": {"cell": {"a": 6.365, "c": 7.907}, "sites": [["Cs", "1a", 0, 0, 0], ["Cs", "2d", "1/3", "2/3", 0.344], ["Na", "1b", 0, 0, 0.5], ["Ca", "2d", "1/3", "2/3", 0.8389], ["F", "3e", 0.5, 0, 0], ["F", "6i", 0.1694, 0.8306, 0.6699]], "relaxed_in": "r²SCAN", "starting_structure": "a calculated one from the Alexandria database"}, "ground_state": {"method": "r²SCAN", "program": "dft", "energy_above_hull_meV_per_atom": 50, "magnetic_order": "ferromagnetic", "kind_of_order_is_decided_in_this_method": false}, "notes_on_the_results": {"notes": ["None of the figures below is given as a value, since it is an oxide or a halide that comes out as a metal, which is often false and then spoils the anisotropy.", "Spin–orbit coupling is added to the collinear state by second variation. In r²SCAN the spin moments within atomic spheres are F2 0.15 μB.", "The easy axis comes out as c. Spins at right angles to it, along a, cost 0.127 meV per magnetic atom more, so K = 0.44 MJ/m³, to within about 0.30 from the k-points and their smearing.", "Orbital moments within atomic spheres, in second variation, with the spins along c and then along a, and positive where parallel to the atom's spin: F1 0.001 and 0.002; F2 0.022 and 0.013 μB.", "The remaining notes are on the crystal's structure and ground state.", "The magnetic order is undecided, since the lowest states are too close to rank with confidence.", "The ground state's Fermi level lies less than 0.1 eV below a gap of about 8.0 eV, with 1 hole between them for every 15 atoms. The crystal's carriers and moments are those of holes in its anions' p bands. A functional without exact exchange spreads such holes too far, and so can a hybrid on the same symmetric structure. A real crystal would probably trap them, on single anions or in bonds between two, and not be a magnetic metal."]}, "run_times": {"this_property": ["r²SCAN single point with force-theorem magnetic anisotropy, 2 runs (15 atoms, 144 k-points, spin-polarised): 46 s and 3.0 min (1,152-point k-mesh for the non-self-consistent bands) on 16 vCPUs (Intel Xeon).", "pymatgen, Ewald sums of magnetic dipoles: 2 s on 4 vCPUs (AMD EPYC).", "Together these used 60 vCPU-minutes."]}}